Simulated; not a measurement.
{"formula": "CaLaZnSn", "space_group": "F-43m", "property": "optical response and colour of a metal", "method": {"name": "r²SCAN", "program": "dft", "known_error": "In our tests on 21 metals, its reflectance near 633 nm missed the measured one by 4 percentage points in the median, but by 19 to 28 in copper, TiN and AuAl₂, and in an earlier test by 38 in VN."}, "notes": ["The spectrum is that of independent particles, without local fields or spin–orbit coupling. The free electrons' damping isn't calculated, but taken as 0.1 eV. The transitions between bands are smeared by 0.1 eV, and their lifetimes, which would smooth peaks and dips, are left out.", "A reflectance is a flat surface's at normal incidence, and the colour is that of its mirror reflection in daylight. They and ε are means over polarisations. The film is free-standing and has that mean ε, and the sunlight is AM1.5G. The sphere is far smaller than the wavelength, and a value for a range is a mean over photon energy. The dip is the lowest clear local minimum from 390 to 750 nm, and its place is only rough.", "r²SCAN misplaces the f levels of La, so the transitions from or to them are unreliable.", "The lowest plasmon is taken as the first energy at which ε₁ rises through zero with an ε₂ under 2, or under 5 if that zero is sharp. The strongest peak of energy loss can lie far higher. Over 8 eV ε₁ often grazes zero, so the plasmon can be many eV wide, and another zero could have counted. Its energy hasn't been tested against measurement."], "values": {"unscreened_plasma_energy_of_free_electrons_eV": 4.11, "lowest_plasmon_eV": 11.89, "interband_onset_eV": null, "reflectance_percent": {"450 nm": 65, "550 nm": 54, "633 nm": 43, "650 nm": 42}, "permittivity_at_633_nm": {"ε1": 8.0, "ε2": 15}, "dip_in_reflectance": {"wavelength_nm": 660, "reflectance_percent": 42}, "interband_ε2": {"0.5 eV": 22, "0.75 eV": 19, "1 eV": 20, "1.25 eV": 23, "1.5 eV": 17, "2 eV": 16, "3 eV": 8.9, "5 eV": 5.3}, "colour_CIELAB": {"L*": 78, "a*": -4, "b*": -10, "C*": 11}, "sunlight_absorbed_by_an_opaque_piece_percent": 44, "daylight_through_a_10_nm_film_percent": 20, "absorption_of_a_small_sphere_in_water_um2_per_um3": {"400 to 700 nm": 14, "700 to 1350 nm": 7.5}, "mean_interband_ε2_from_800_to_2500_nm": 20}, "structure": {"cell": {"a": 7.634}, "sites": [["Ca", "4a", 0, 0, 0], ["La", "4b", 0.5, 0.5, 0.5], ["Zn", "4c", 0.25, 0.25, 0.25], ["Sn", "4d", 0.75, 0.75, 0.75]], "relaxed_in": "r²SCAN", "starting_structure": "a calculated one from the Alexandria database"}, "ground_state": {"method": "r²SCAN", "program": "dft", "energy_above_hull_meV_per_atom": 117, "magnetic_order": "none"}, "notes_on_the_results": {"notes": ["The mean ε₁ first rises through zero at 1.09 eV, but with an ε₂ of 21 that is too damped to count as a plasmon. The lowest zero that is sharp, or has little loss, is the plasmon at 11.89 eV.", "Up to 8 eV, the mean ε₂ of the transitions between bands has local peaks of 25 at 2.4 eV, 7.1 at 4.6 eV and 8.3 at 5.4 eV. It is already over 1 at 0.3 eV, the lowest energy that is looked at, so no onset is given. A clear window, in which it stays under 1 just above the plasmon, is looked for only where the plasmon lies under 5 eV.", "Between 0.5 and 5 eV, a small sphere of it in water absorbs with its most prominent peak at 4.84 eV, where its cross-section for each volume is 95 μm² per μm³ and ε is −1.8 + 4.9i. The sphere's plasmon needs ε₁ near −3.5 and a small ε₂."]}, "run_times": {"this_property": ["r²SCAN single point with independent-particle optics (4 atoms, 8×8×8 k-mesh, 73 bands, k·p interpolation between the k-points): 22 s on 4 vCPUs (Intel Xeon)."]}}